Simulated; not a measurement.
{"formula": "Si3N4", "space_group": "P31c", "property": "a dopant's or impurity's charge states, levels and formation energy", "of": {"defect": "As on N's site", "site": ["N", "6c", 0.0034, 0.6852, 0.0387]}, "series": ["Guests on N's site in Si3N4 (P31c)", "As on N's site in different crystals"], "results": {"r²SCAN": {"method": {"name": "r²SCAN supercell at one k-point, searched from several starting structures in PBEsol, corrected for its size, and set against HSE06's band edges, with the energies of the states that are stable or nearly so from a larger supercell of 168 atoms", "program": "VASP 6.6.1 for the supercells and the alignment of the band edges, and our DFT code for the host's permittivities, gap in HSE06 and competing phases, with our own scripts for the search, the relaxations and the size correction", "known_error": "As it's run here, against 16 measured levels of s and p elements on a site (12 in Si or Ge), this method was 0.09 eV off on average, or 7% of the gap (34% at worst), where guessing mid-gap is 31% off. That passed our mark. It gave no value for 2 more. The tests of the method as it's run here weren't blind: the calculation, and our rules for which values count, were refined after results on those cases had been seen, though nothing was fitted to them. Formation energies were checked only for 8 interstitial 3d metals in Si, and were 0.43 eV (16%) from measured ones on average, and mostly too low.", "formation_energies": "They are VASP's, all lowered by 0.17 eV, which is our DFT code's difference from it on single points at a charge of 0, each with its own elements. That is because VASP's PAW files here are lighter."}, "values": {"host_band_gap_in_HSE06_eV": 6.13, "stable_charges": [4, 2, 1, 0, -2], "further_charges_may_be_stable": true, "transition_levels": [{"charges": "+4/+2", "above_valence_band_eV": 0.08, "below_conduction_band_eV": 6.05}, {"charges": "+2/+1", "above_valence_band_eV": 0.9, "below_conduction_band_eV": 5.23}, {"charges": "+1/0", "above_valence_band_eV": 1.36, "below_conduction_band_eV": 4.77}, {"charges": "0/-2", "above_valence_band_eV": 5.01, "below_conduction_band_eV": 1.12}], "formation_energy_with_fermi_level_at_valence_band_top_eV": {"+4": 1.74, "+3": 1.87, "+2": 1.9, "+1": 2.8, "0": 4.16, "-1": 9.41, "-2": 14.18}, "formation_energy_with_fermi_level_in_mid_gap_eV": 4.16, "growth_for_these_energies": {"favours_the_defect": "most", "chemical_potentials_from_elements_at_0_K_eV": {"As": -0.09, "N": -2.11}, "in_equilibrium_with": ["solid SiAs₂ from the Materials Project", "solid SiAs (structure by analogy)"]}, "unpaired_electrons": {"+4": 0, "+2": 0, "+1": 1, "0": 0, "-2": 0}, "capture_of_a_carrier": {"charge_before": 1, "captures": "electron", "zero_phonon_line_eV": 4.77, "relaxation_energy_eV": 0.78, "mean_phonon_energy_meV": 79, "huang_rhys_factor": 9.9, "classical_barrier_to_nonradiative_capture_eV": 5.07, "emission_peak_if_radiative_eV": 3.99, "emission_width_at_300_K_eV": 0.61}}, "bader_charges": {"method": "Bader's partition of r²SCAN's density in our DFT code, on VASP's structures and spins, in units of e. They are usually much smaller than formal charges.", "doubt": "For this defect, or for many in silicon, our DFT code warned of the partition, or left some electrons in basins without a nucleus. So all these charges may be far off.", "by_the_cell's_charge": {"+4": {"guest": 0.74, "atom_that_it_replaces": -2.41, "nearest_neighbours": [{"element": "N", "count": 3, "mean_charge": -2.23, "in_the_perfect_crystal": -2.41}]}, "+2": {"guest": -0.72, "atom_that_it_replaces": -2.41, "nearest_neighbours": [{"element": "Si", "count": 2, "mean_charge": 3.0, "in_the_perfect_crystal": 3.22}, {"element": "N", "count": 1, "mean_charge": -2.13, "in_the_perfect_crystal": -2.41}]}, "+1": {"guest": -1.44, "atom_that_it_replaces": -2.41, "nearest_neighbours": [{"element": "Si", "count": 3, "mean_charge": 3.07, "in_the_perfect_crystal": 3.21}]}, "0": {"guest": -1.9, "atom_that_it_replaces": -2.41, "nearest_neighbours": [{"element": "Si", "count": 3, "mean_charge": 3.04, "in_the_perfect_crystal": 3.21}]}, "−2": {"guest": -1.84, "atom_that_it_replaces": -2.41, "nearest_neighbours": [{"element": "Si", "count": 3, "mean_charge": 2.63, "in_the_perfect_crystal": 3.21}]}, "−4": {"guest": -1.24, "atom_that_it_replaces": -2.41, "nearest_neighbours": [{"element": "Si", "count": 3, "mean_charge": 2.33, "in_the_perfect_crystal": 3.21}, {"element": "N", "count": 3, "mean_charge": -2.4, "in_the_perfect_crystal": -2.41}]}}}, "second_code": {"method": "Our DFT code repeated the stable states in r²SCAN as single points on VASP's structures and spins, with its own PAW files and its own energies of the elements. It then searched each for a lower electronic state, with the spin free and the atoms held. The structures, the band edges, any change in a larger supercell and any hydrogen-like estimate are taken from the first calculation, so those aren't checked.", "levels_above_valence_band": {"(+4/+2)": {"VASP_eV": 0.08, "dft_eV": 0.1, "difference_as_percent_of_the_gap": 0.4}, "(+2/+1)": {"VASP_eV": 0.9, "dft_eV": 0.92, "difference_as_percent_of_the_gap": 0.3}, "(+1/0)": {"VASP_eV": 1.36, "dft_eV": 1.35, "difference_as_percent_of_the_gap": -0.2}, "(0/−2)": {"VASP_eV": 5.01, "dft_eV": 4.99, "difference_as_percent_of_the_gap": -0.4}}, "formation_energy_from_the_elements_in_mid_gap": {"VASP_eV": 6.36, "dft_eV": 6.19, "difference_as_percent": -2.7}, "search_by_charge": {"+4": "It found no state more than 0.05 eV lower.", "+2": "It found no state more than 0.05 eV lower.", "+1": "It found no state more than 0.05 eV lower.", "0": "It found no state more than 0.05 eV lower.", "−2": "It found no state more than 0.05 eV lower.", "−4": "It found no state more than 0.05 eV lower."}}, "g0w0": {"method": "Our DFT code ran G₀W₀ from r²SCAN, without spin–orbit coupling, on the host's own cell, with a k-mesh of 3×2×2, and on the defect's closed shells, with the supercell's 84 sites and one k-point. A closed shell's quasiparticle gives the level with the atoms held, and our own code corrects that for the cell's size, taking its charge as a point. VASP's energy of the relaxation that follows is added where an electron leaves, and subtracted where one arrives. A level that takes several electrons at once is the mean of its steps. These levels weren't converged in the cell's size or checked against measurements, and a d or f level can depend strongly on the functional from which G₀W₀ starts.", "host's_gap_eV": 6.94, "levels": {"(+4/+2)": {"r²SCAN's_level_as_percent_of_HSE06's_gap": 1, "G₀W₀'s_level_above_its_valence_band_eV": 0.04, "as_percent_of_its_gap": 1, "steps": [{"from_charge": 4, "to_charge": 3, "G₀W₀'s_level_with_the_atoms_held_eV": 1.77, "change_in_a_larger_supercell_eV": -0.09}, {"from_charge": 2, "to_charge": 3, "G₀W₀'s_level_with_the_atoms_held_eV": -0.64, "r²SCAN's_relaxation_energy_eV": 0.42, "change_in_a_larger_supercell_eV": -0.02}]}, "(+2/+1)": {"r²SCAN's_level_as_percent_of_HSE06's_gap": 15, "G₀W₀'s_level_above_its_valence_band_eV": 1.22, "as_percent_of_its_gap": 18, "steps": [{"from_charge": 2, "to_charge": 1, "G₀W₀'s_level_with_the_atoms_held_eV": 3.03, "r²SCAN's_relaxation_energy_eV": 1.82, "change_in_a_larger_supercell_eV": 0.01}]}, "(+1/0)": {"r²SCAN's_level_as_percent_of_HSE06's_gap": 22, "G₀W₀'s_level_above_its_valence_band_eV": 1.47, "as_percent_of_its_gap": 21, "steps": [{"from_charge": 0, "to_charge": 1, "G₀W₀'s_level_with_the_atoms_held_eV": 0.82, "r²SCAN's_relaxation_energy_eV": 0.65, "change_in_a_larger_supercell_eV": 0.01}]}, "(0/−2)": {"r²SCAN's_level_as_percent_of_HSE06's_gap": 82, "G₀W₀'s_level_above_its_valence_band_eV": 5.35, "as_percent_of_its_gap": 77, "steps": [{"from_charge": 0, "to_charge": -1, "G₀W₀'s_level_with_the_atoms_held_eV": 6.78, "r²SCAN's_relaxation_energy_eV": 1.06, "change_in_a_larger_supercell_eV": -0.01}, {"from_charge": -2, "to_charge": -1, "G₀W₀'s_level_with_the_atoms_held_eV": 3.37, "r²SCAN's_relaxation_energy_eV": 1.59, "change_in_a_larger_supercell_eV": 0.03}]}}}}, "HSE06": {"method": {"name": "HSE06 supercell at one k-point, with the atoms relaxed from where r²SCAN left them after a search in PBEsol, and corrected for its size, with r²SCAN's changes of energy in a larger supercell of 168 atoms", "program": "Our DFT code, after the semilocal runs in VASP 6.6.1, with our own scripts for the search, the relaxations and the size correction", "known_error": "As it's run here, against 18 measured levels of s and p elements on a site (13 in Si or Ge), this method was 0.08 eV off on average, or 9% of the gap (36% at worst), and mostly too high, where guessing mid-gap is 32% off. That passed our mark. The tests of the method as it's run here weren't blind: the calculation, and our rules for which values count, were refined after results on those cases had been seen, though nothing was fitted to them."}, "values": {"host_band_gap_eV": 6.13, "stable_charges": null, "transition_levels": [{"charges": "+2/+1", "above_valence_band_eV": 0.97, "below_conduction_band_eV": 5.16}, {"charges": "+1/0", "above_valence_band_eV": 1.22, "below_conduction_band_eV": 4.91}, {"charges": "0/-2", "above_valence_band_eV": 4.9, "below_conduction_band_eV": 1.23}, {"charges": "-2/-4", "above_valence_band_eV": null, "below_conduction_band_eV": null}]}}, "DD-RSH-CAM": {"method": {"name": "DD-RSH-CAM supercell at one k-point, with the atoms relaxed from where r²SCAN left them after a search in PBEsol, and corrected for its size, with r²SCAN's changes of energy in a larger supercell of 168 atoms", "program": "Our DFT code, after the semilocal runs in VASP 6.6.1, with our own scripts for the search, the relaxations and the size correction", "known_error": "As it's run here, against 16 measured levels of s and p elements on a site (13 in Si or Ge), this method was 0.10 eV off on average, or 10% of the gap (42% at worst), and mostly too high, where guessing mid-gap is 31% off. That passed our mark. It gave no value for 2 more. The tests of the method as it's run here weren't blind: the calculation, and our rules for which values count, were refined after results on those cases had been seen, though nothing was fitted to them."}, "values": {"host_band_gap_eV": 7.26, "stable_charges": null, "transition_levels": [{"charges": "+4/+2", "above_valence_band_eV": 0.54, "below_conduction_band_eV": 6.72}, {"charges": "+2/+1", "above_valence_band_eV": 1.58, "below_conduction_band_eV": 5.68}, {"charges": "+1/0", "above_valence_band_eV": 1.9, "below_conduction_band_eV": 5.36}, {"charges": "0/-2", "above_valence_band_eV": 5.6, "below_conduction_band_eV": 1.66}, {"charges": "-2/-4", "above_valence_band_eV": null, "below_conduction_band_eV": null}]}}}, "formation_energy_from_the_elements_in_mid_gap": {"about": "The guest comes from its element at 0 K, and any atom that it replaces returns to its own, so no compound limits their chemical potentials. The Fermi level is in the middle of HSE06's gap, and each method has its own lowest charge there. The elements have r²SCAN's structures and magnetic orders in each method, but for weak moments and moves worth under 0.05 eV, and any change that r²SCAN found in a larger supercell is added in each. Unless it's noted otherwise, the r²SCAN and rev-vdW-DF2 values are VASP's, shifted by our DFT code's difference from it on single points in r²SCAN. The HSE06 value comes from the same code and supercells as its levels, with no dispersion forces. The rev-vdW-DF2 value comes from single points in VASP on r²SCAN's structures and spins, at each charge within 0.5 eV of the lowest in r²SCAN. HSE06's and rev-vdW-DF2's formation energies haven't been checked against measurements.", "r²SCAN": {"program": "VASP, shifted towards our DFT code", "charge": 0, "energy_eV": 6.19}, "HSE06": {"program": "our DFT code", "charge": 0, "energy_eV": 5.94, "by_charge_with_fermi_level_at_valence_band_top_eV": {"+2": 3.75, "+1": 4.72, "0": 5.94, "−2": 15.73}}, "rev-vdW-DF2": {"program": "VASP, shifted towards our DFT code", "charge": 0, "energy_eV": 6.01}, "agreement": {"on_the_sign": "they agree", "spread_eV": 0.25, "spread_as_percent_of_the_mean_size": 4}}, "explaining_quantities": {"about": "These are for the first supercell, and the charges that came out stable, except those whose energy is only an estimate. Each functional relaxes from the last one's structure, and stops once it's predicted to gain under 8 meV more (16 in r²SCAN, after its first step), so distances may be a few hundredths of an Å off its own minimum, or still the last one's. One k-point can split bonds that should be equal, by as much as 6% for a soft centre in a narrow gap, and so a splitting of that size doesn't show a real distortion. A guest's move off its site may be false too. Orbitals are Kohn–Sham ones at the supercell's one k-point, which misses the band edges, and count from that functional's own valence-band top with no correction for the cell's charge, so they aren't transition levels. The nearest atoms needn't all be bonded.", "host_band_edges_on_r²SCAN's_structure_with_the_mean_potentials_aligned": {"r²SCAN": {"valence_band_top_eV": 0.0, "conduction_band_bottom_eV": 5.33}, "HSE06": {"valence_band_top_eV": -0.71, "conduction_band_bottom_eV": 5.42}}, "host_static_permittivity_in_r²SCAN_principal_values": [7.6, 7.8, 7.8], "r²SCAN": {"moments_and_shares": "within VASP's atomic spheres", "nearest_atoms_of_the_replaced_atom_Å": {"Si": [1.72, 1.74, 1.74]}, "by_charge": {"+4": {"nearest_atoms_Å": {"N": [2.34, 2.41]}, "guest_off_its_site_Å": 1.96, "largest_move_of_a_host_atom_Å": 0.72, "the_cell's_moment_μB": 0, "highest_filled_orbital": {"eV": -0.25, "percent_on_the_guest": 2}, "lowest_empty_orbital": {"eV": 2.0, "percent_on_the_guest": 45}}, "+2": {"nearest_atoms_Å": {"N": [2.16], "Si": [2.21, 2.31]}, "guest_off_its_site_Å": 1.02, "largest_move_of_a_host_atom_Å": 0.73, "the_cell's_moment_μB": 0, "highest_filled_orbital": {"eV": 0.15, "percent_on_the_guest": 25}, "lowest_empty_orbital": {"eV": 2.24, "percent_on_the_guest": 44}}, "+1": {"nearest_atoms_Å": {"Si": [2.16, 2.21, 2.25]}, "guest_off_its_site_Å": 0.65, "largest_move_of_a_host_atom_Å": 0.43, "the_cell's_moment_μB": 1, "moment_on_the_guest_μB": 0.34, "highest_filled_orbital": {"eV": 0.12, "percent_on_the_guest": 36}, "lowest_empty_orbital": {"eV": 1.16, "percent_on_the_guest": 52}}, "0": {"nearest_atoms_Å": {"Si": [2.15, 2.2]}, "guest_off_its_site_Å": 0.75, "largest_move_of_a_host_atom_Å": 0.3, "the_cell's_moment_μB": 0, "highest_filled_orbital": {"eV": 0.7, "percent_on_the_guest": 46}, "lowest_empty_orbital": {"eV": 5.21, "percent_on_the_guest": 9}}, "-2": {"nearest_atoms_Å": {"Si": [2.16, 2.18, 2.34], "N": [2.67]}, "guest_off_its_site_Å": 0.61, "largest_move_of_a_host_atom_Å": 0.79, "the_cell's_moment_μB": 0, "highest_filled_orbital": {"eV": 2.38, "percent_on_the_guest": 2}, "lowest_empty_orbital": {"eV": 5.45, "percent_on_the_guest": 8}}, "-4": {"is_settled": false, "nearest_atoms_Å": {"Si": [2.34, 2.38, 2.45, 2.89], "N": [2.66, 2.75, 2.83]}, "guest_off_its_site_Å": 2.03, "largest_move_of_a_host_atom_Å": 0.47, "the_cell's_moment_μB": 0, "highest_filled_orbital": {"eV": 3.34, "percent_on_the_guest": 28}, "lowest_empty_orbital": {"eV": 4.89, "percent_on_the_guest": 19}}}}, "HSE06": {"moments_and_shares": "Hirshfeld's and Voronoi's, in our DFT code", "nearest_atoms_of_the_replaced_atom_Å": {"Si": [1.72, 1.74, 1.74]}, "by_charge": {"+2": {"is_settled": false, "nearest_atoms_Å": {"N": [2.1], "Si": [2.22, 2.32]}, "guest_off_its_site_Å": 1.04, "largest_move_of_a_host_atom_Å": 0.73, "the_cell's_moment_μB": 0, "highest_filled_orbital": {"eV": 0.3, "percent_on_the_guest": 25}, "lowest_empty_orbital": {"eV": 3.39, "percent_on_the_guest": 35}}, "+1": {"is_settled": false, "nearest_atoms_Å": {"Si": [2.17, 2.22, 2.25]}, "guest_off_its_site_Å": 0.63, "largest_move_of_a_host_atom_Å": 0.43, "the_cell's_moment_μB": 1, "moment_on_the_guest_μB": 0.51, "highest_filled_orbital": {"eV": 0.29, "percent_on_the_guest": 38}, "lowest_empty_orbital": {"eV": 2.06, "percent_on_the_guest": 48}}, "0": {"is_settled": false, "nearest_atoms_Å": {"Si": [2.15, 2.17, 2.21]}, "guest_off_its_site_Å": 0.78, "largest_move_of_a_host_atom_Å": 0.29, "the_cell's_moment_μB": 0, "highest_filled_orbital": {"eV": 0.84, "percent_on_the_guest": 41}, "lowest_empty_orbital": {"eV": 5.98, "percent_on_the_guest": 9}}, "-2": {"is_settled": false, "nearest_atoms_Å": {"Si": [2.17, 2.37]}, "guest_off_its_site_Å": 0.62, "largest_move_of_a_host_atom_Å": 0.78, "the_cell's_moment_μB": 0, "highest_filled_orbital": {"eV": 2.53, "percent_on_the_guest": 2}, "lowest_empty_orbital": {"eV": 6.24, "percent_on_the_guest": 7}}, "-4": {"is_settled": false, "nearest_atoms_Å": {"Si": [2.34, 2.4, 2.46, 2.9], "N": [2.65, 2.76, 2.82]}, "guest_off_its_site_Å": 2.05, "largest_move_of_a_host_atom_Å": 0.48, "the_cell's_moment_μB": 0, "highest_filled_orbital": {"eV": 3.56, "percent_on_the_guest": 23}, "lowest_empty_orbital": {"eV": 5.67, "percent_on_the_guest": 13}}}}, "DD-RSH-CAM": {"moments_and_shares": "Hirshfeld's and Voronoi's, in our DFT code", "nearest_atoms_of_the_replaced_atom_Å": {"Si": [1.72, 1.74, 1.74]}, "by_charge": {"+4": {"is_settled": false, "nearest_atoms_Å": {"N": [2.18, 2.4], "Si": [2.65]}, "guest_off_its_site_Å": 1.93, "largest_move_of_a_host_atom_Å": 0.71, "the_cell's_moment_μB": 0, "highest_filled_orbital": {"eV": 0.06, "percent_on_the_guest": 34}, "lowest_empty_orbital": {"eV": 4.23, "percent_on_the_guest": 31}}, "+2": {"is_settled": false, "nearest_atoms_Å": {"N": [2.08], "Si": [2.22, 2.31]}, "guest_off_its_site_Å": 1.04, "largest_move_of_a_host_atom_Å": 0.74, "the_cell's_moment_μB": 0, "highest_filled_orbital": {"eV": 0.41, "percent_on_the_guest": 33}, "lowest_empty_orbital": {"eV": 4.56, "percent_on_the_guest": 34}}, "+1": {"is_settled": false, "nearest_atoms_Å": {"Si": [2.17, 2.22, 2.25]}, "guest_off_its_site_Å": 0.6, "largest_move_of_a_host_atom_Å": 0.44, "the_cell's_moment_μB": 1, "moment_on_the_guest_μB": 0.54, "highest_filled_orbital": {"eV": 0.37, "percent_on_the_guest": 41}, "lowest_empty_orbital": {"eV": 3.19, "percent_on_the_guest": 50}}, "0": {"is_settled": false, "nearest_atoms_Å": {"Si": [2.15, 2.17, 2.22]}, "guest_off_its_site_Å": 0.77, "largest_move_of_a_host_atom_Å": 0.29, "the_cell's_moment_μB": 0, "highest_filled_orbital": {"eV": 1.05, "percent_on_the_guest": 44}, "lowest_empty_orbital": {"eV": 7.08, "percent_on_the_guest": 9}}, "-2": {"is_settled": false, "nearest_atoms_Å": {"Si": [2.16, 2.18, 2.36], "N": [2.68]}, "guest_off_its_site_Å": 0.6, "largest_move_of_a_host_atom_Å": 0.79, "the_cell's_moment_μB": 0, "highest_filled_orbital": {"eV": 2.68, "percent_on_the_guest": 2}, "lowest_empty_orbital": {"eV": 7.36, "percent_on_the_guest": 7}}, "-4": {"is_settled": false, "nearest_atoms_Å": {"Si": [2.34, 2.39, 2.47, 2.89], "N": [2.66, 2.76, 2.82]}, "guest_off_its_site_Å": 2.04, "largest_move_of_a_host_atom_Å": 0.47, "the_cell's_moment_μB": 0, "highest_filled_orbital": {"eV": 3.89, "percent_on_the_guest": 23}, "lowest_empty_orbital": {"eV": 6.79, "percent_on_the_guest": 13}}}}}, "structure": {"host": {"relaxed_in": "r²SCAN", "relaxed_by": "our DFT code", "cell": {"a": 7.753, "c": 5.62}, "sites": [["Si", "6c", 0.082, 0.5124, 0], ["Si", "6c", 0.0863, 0.8328, 0.2922], ["N", "2a", 0, 0, 0.2929], ["N", "2b", "1/3", "2/3", 0.9444], ["N", "6c", 0.0034, 0.6852, 0.0387], ["N", "6c", 0.0456, 0.3902, 0.2727]], "starting_structure": "a calculated one from the Materials Project"}, "defect_in_r²SCAN": {"supercell_vectors_Å": [[3.876, -6.714, 5.62], [-7.753, 0.0, 5.62], [-3.876, -6.714, -5.62]], "the_16_nearest_atoms_from_the_guest_by_charge_Å": {"+4": [["N", -0.07, -0.71, 2.01], ["N", -1.65, 1.31, 1.02], ["N", -1.3, 1.09, -1.71], ["Si", 0.15, 2.06, -1.7], ["Si", -2.54, 0.83, -0.47], ["N", 2.1, -0.76, -1.69], ["Si", -1.5, 0.26, 2.45], ["N", 2.62, -0.41, 1.15], ["Si", 1.55, -0.09, 2.46], ["N", -2.78, -0.86, -0.21], ["Si", 3.02, 0.03, -0.49], ["Si", 1.24, 2.69, 1.41], ["N", 1.29, -3.02, -0.18], ["N", 1.14, 1.57, 2.66], ["N", -1.15, -2.72, -1.69], ["Si", -0.32, -2.49, 2.39]], "+2": [["N", -1.92, 0.42, 0.89], ["Si", -0.39, 1.13, -1.85], ["Si", 0.82, 1.69, 1.34], ["N", -1.91, 0.29, -1.96], ["N", -0.48, -1.69, 2.12], ["Si", 2.59, -0.93, -0.51], ["Si", 1.1, -1.03, 2.4], ["N", 2.26, -1.37, 1.14], ["N", 0.78, 0.66, 2.71], ["Si", -2.89, -0.11, -0.6], ["N", 1.76, -1.69, -1.79], ["Si", -1.84, -0.69, 2.36], ["N", -0.5, 2.8, 1.2], ["N", 0.71, 0.64, -3.08], ["Si", -2.11, 2.25, 1.14], ["N", -0.54, 2.82, -1.68]], "+1": [["Si", -0.71, 0.97, -1.79], ["Si", 0.49, 1.57, 1.48], ["Si", 1.99, -0.98, -0.38], ["N", -2.49, 0.28, 1.11], ["N", 1.96, -1.58, 1.26], ["N", -2.2, 0.09, -1.81], ["Si", 0.79, -1.2, 2.5], ["N", 0.45, 0.49, 2.81], ["N", -0.8, -1.83, 2.14], ["N", 1.52, -1.91, -1.75], ["N", 0.38, 0.46, -3.0], ["N", -0.86, 2.63, 1.32], ["N", 3.03, 0.36, -0.66], ["N", -0.87, 2.66, -1.58], ["Si", -3.2, -0.27, -0.43], ["N", 2.01, 2.32, 1.17]], "0": [["Si", -0.61, 1.03, -1.77], ["Si", 1.96, -0.79, -0.4], ["Si", 0.55, 1.59, 1.42], ["N", 2.03, -1.49, 1.22], ["N", -2.14, 0.18, -1.82], ["Si", 0.84, -1.13, 2.47], ["N", -2.57, 0.36, 1.17], ["N", 0.54, 0.57, 2.8], ["N", -0.76, -1.77, 2.2], ["N", 1.6, -1.82, -1.77], ["N", -0.8, 2.68, 1.31], ["N", 0.44, 0.53, -3.03], ["Si", -3.13, -0.19, -0.42], ["N", 3.14, 0.43, -0.68], ["N", -0.79, 2.72, -1.6], ["Si", -2.14, -0.76, 2.44]], "-2": [["Si", 1.93, -0.95, -0.22], ["Si", 0.59, 1.4, 1.57], ["Si", -0.86, 0.92, -1.98], ["N", -2.16, -0.25, -1.55], ["N", -2.57, 0.13, 1.38], ["N", 0.61, 0.32, -2.85], ["N", 2.07, -1.67, 1.39], ["N", -0.79, 2.47, 1.52], ["N", 0.55, 0.36, 2.95], ["N", -0.8, 2.58, -1.37], ["N", 1.63, -2.05, -1.54], ["Si", 0.85, -1.33, 2.6], ["Si", -3.11, -0.48, -0.19], ["N", -0.75, -1.98, 2.34], ["N", 3.18, 0.21, -0.49], ["N", 2.13, 2.18, 1.38]], "-4, not settled": [["Si", 2.26, 0.59, -0.05], ["Si", 0.14, 2.09, -1.13], ["Si", -2.29, 0.87, -0.16], ["N", -0.2, -0.66, 2.57], ["N", -1.57, 1.54, -1.65], ["N", 2.31, -0.62, -1.51], ["Si", 1.09, 2.45, 1.06], ["Si", 1.41, 0.02, 2.59], ["N", -2.05, 1.55, 1.5], ["N", 2.66, -0.34, 1.45], ["N", -2.97, -0.79, 0.01], ["Si", -1.55, 0.41, 2.7], ["Si", 1.45, 0.03, -2.87], ["N", -0.15, -0.61, -3.18], ["N", 1.32, -2.97, 0.0], ["N", -1.23, -2.65, -1.48]]}}}, "notes": {"on all the methods": ["Charges from +4 to −4 were calculated, in a supercell of 84 atoms whose images lie 9.6 Å apart. There, at one mean-value k-point, away from Γ, VASP relaxed 233 defect structures with PBEsol, and then, with r²SCAN, the best at each charge that the defect held. A relaxation stops, often at its first step in the second functional, once it is predicted to gain under 4 meV more in the first or 8 meV in the second (16 after its first step), and that gain is counted. One that runs out of steps may have up to 50 meV left. The size correction (after Kumagai and Oba) uses a static permittivity of 7.6 to 7.8 by axis. Of the structures in PBEsol, 76 began from random distortions on the reported site, at charges of +4, +3, +2, +1, 0, −1, −2, −3 and −4. Where PBEsol left other forms near the best there, the lowest few were relaxed in r²SCAN too. Last, seven in PBEsol began from the best structure of a nearby charge. That stage, with its finds carried to nearby charges, lowered the first supercell's own state by 0.13 eV at +3, 0.15 eV at −1 and 0.46 eV at −2. Each of three sites of N had its own search through the charges. The numbers here are for the site N3, on which the defect costs least in r²SCAN, to within 0.1 eV, in mid-gap. Of the four sites that N has, only three were calculated.", "The levels on the other sites are only for information, and are from r²SCAN's energies in the first supercell, counted from HSE06's valence-band top. On N4 it costs 0.04 eV more in mid-gap, and has (+2/+1) at 0.49 eV; (+1/0) at 1.63 eV; (0/−2) at 5.26 eV; (−2/−3) at 5.36 eV. On N1 it costs 1.15 eV more in mid-gap, and has (+2/+1) at 2.00 eV; (+1/0) at 2.62 eV; (0/−2) at 5.49 eV.", "An electron that might trap itself beside it wasn't sought.", "Only the nearest neighbours are listed, so longer bonds may be left out.", "An element's sites are numbered in the order in which the structure lists them.", "Every value leaves out spin–orbit coupling, which in r²SCAN hardly changes the host's gap.", "The host was relaxed with its symmetry kept. On a coarser k-mesh that both codes took, VASP's gap with the supercell's PAW files differs from our DFT code's in HSE06 by +0.006 eV (+0.1%), and in DD-RSH-CAM by +0.043 eV (+0.6%). The conduction-band bottom is set by our DFT code's gap, so depths below it from VASP's cells would change by as much against VASP's own.", "DD-RSH-CAM's share of exact exchange comes from the electronic permittivity in r²SCAN, and wasn't made self-consistent. Fitted to the screening in the random-phase approximation on r²SCAN's bands, its inverse range is 1.46 Å⁻¹.", "The search can still miss a lower structure. In 91 settled defects of a random sample, twelve further random starting structures at each charge that they held lowered the least energy at some Fermi level by over 0.1 eV in 11, in r²SCAN's first supercell. The median of those falls was 0.4 eV (17% of the gap), and the largest 1.9 eV. Counting unstable charges too, 27 of 424 states fell by over 0.1 eV. This record's values include no such further random structures.", "At a charge of +3, −1 and −2, the stage with random starts replaced the search's earlier state, for a gain of under 0.5 eV. That earlier state didn't go on to any larger supercell or hybrid, where it could be the lower. ", "To scale any error here, 0.1 eV is 1.6% of this crystal's gap in HSE06. The tests and other runs of ours that the methods' notes cite mostly used earlier builds of the programs."], "on r²SCAN": ["Aligned by the mean electrostatic potential, HSE06's valence-band top lies 0.71 eV below r²SCAN's, and its conduction-band bottom 0.09 eV above r²SCAN's, whose gap is 5.33 eV with the supercell's settings. Unless it is said below, a deep level stays put while those edges move, so its depth changes by that edge's shift.", "With r²SCAN, VASP also relaxed the states that are stable or nearly so in a larger supercell, of 168 atoms whose images lie 13.4 Å apart, and corrected them likewise. That changed their energies by +0.04 eV at +4, −0.04 eV at +3, −0.07 eV at +2, −0.06 eV at +1, −0.06 eV at 0, −0.07 eV at −1, −0.04 eV at −2, 0.00 eV at −3 and −0.03 eV at −4. The results include those changes, while the structures and the relaxation that follows a capture are the first cell's. Any other charge takes the change of the nearest one that was repeated. Counting from the valence-band top, the first cell alone gave (+4/+2) at 0.13 eV; (+2/+1) at 0.89 eV; (+1/0) at 1.36 eV; (0/−2) at 5.00 eV; (−2/−4) at 6.03 eV. Not all of that is settled.", "The level (+4/+2) takes more than one electron at once, but there the charge +3 lies 0.05 eV higher, so near that a negative U isn't shown. The level (0/−2) takes more than one electron at once (negative U), and there the charge −1 lies 0.24 eV higher.", "At a charge of +1, with one unpaired electron and 53% of the atoms' spin on one As, it has 3 Si at 2.16 to 2.25 Å, where N had 3 Si at 1.73 Å, and lies 0.7 Å off the site. At a charge of +2, it has 1 N at 2.16 Å and 2 Si at 2.21 to 2.31 Å, where N had 3 Si at 1.73 Å (of which 1 Si is now 2.80 Å away), and lies 1.0 Å off the site, and one Si atom has moved 0.7 Å away from the defect's site. At a charge of −2, it has 3 Si at 2.16 to 2.34 Å, where N had 3 Si at 1.73 Å, and lies 0.6 Å off the site, and one Si atom has moved 0.8 Å away from the defect's site.", "At a charge of +1 the defect can capture an electron from the conduction-band bottom, which frees 4.77 eV. The atoms then move, by 1.6 amu^½ Å in mass-weighted distance, and give 0.78 eV to phonons, so the emission peaks at 3.99 eV. Of that relaxation, 0.23 eV is the correction for the cell's size, mostly for the ions' polarisation beyond it. The motion and its forces are only those within the cell. By the forces that set off that motion, the phonons' mean energy is 79 meV, and so the Huang–Rhys factor is 9.9. That makes the band 0.59 eV wide at half its height in the cold, and 0.61 eV at 300 K. The two states' parabolas cross 5.1 eV up, which is the classical barrier to capture without light. Any error in HSE06's gap passes into these energies. Stiff modes rule the phonons' mean energy, so the Huang–Rhys factor is a lower bound. The electron is taken from its band's edge, though by this method it first traps itself in this crystal, by 0.35 eV, which would lower the zero-phonon line by as much. In our tests of an earlier version of this method in GaN, emission peaks were 0.15 to 0.9 eV too low, or 4 to 26% of its gap.", "That near the valence-band top, and at so high a charge, (+4/+2) may not lie in the gap at all, given the error of the correction for the cell's size. The search stops at a charge of −4, though the defect may have room for more electrons. So a level may be missing, and the formation energy too high where the Fermi level is high.", "At a charge of −4, but for the move of the conduction-band bottom to HSE06's, electrons are bound hardly more deeply than in the perfect crystal, if at all, and may lie on the host. So that charge isn't counted. Whether a charge more negative than −2 is stable isn't known, since that turns on an energy that this method can't give.", "These numbers aren't settled, and are only for information. With the Fermi level at the valence-band top, the formation energy came out at 20.45 eV at a charge of −3 and 26.26 eV at −4. Counted from the valence-band top, the runs put the level (−2/−4) at 6.04 eV.", "N₂ is taken as no richer than at 1000 K and 1 bar, and all else is at 0 K.", "The supercell's shape and volume were held, and the strain around this As reaches its images, so the formation energies may be too high or too low.", "The size correction reaches 4.1 eV in the first supercell, so the energy at a charge of +4 and +3 is less sure. The level (+4/+2) lies inside r²SCAN's own valence band, and would leave the gap if it moved with that edge to HSE06's. By this method, the last hole at a charge of +4 is bound hardly more deeply, if at all, than one that traps itself in the perfect crystal, which gains perhaps 0.29 eV with its self-interaction avoided. So it may belong or pass to the host, and that charge may not be stable. HSE06 often makes so wide a gap too narrow, by a few tenths of an eV or, in the widest, by over 2 eV, so levels may lie further from one edge or both than is given, and one just inside the true gap may be missed. The edges' error also passes into the formation energies of charged states, and of those with a shallow or localised carrier.", "The chemical potentials rest on energies at 0 K in r²SCAN, by our DFT code, of the elements, the host and any competing phases, each relaxed within its symmetry and searched for lower magnetic states in small cells. Those phases were picked from lists of known and predicted crystals by earlier calculations and learned potentials' estimates, so one may have been missed. Unmeasured cells that seem to be only the host with a little of the guest weren't counted.", "The potentials depend on a compound of which our lists have no measured structure. If it isn't really so stable, the defect would usually cost less.", "No charge more positive than +4 was calculated, though it may reach one, so a level may be missing, and the formation energy too high.", "At a charge of +4 it has moved so far that it is really an interstitial beside a vacancy."], "on HSE06": ["Our DFT code then relaxed the perfect cell and nine of the defect's structures in HSE06, on the same lattice. The perfect cell's atoms moved by up to 0.01 Å, which gained 0.01 eV, and the defect's structures were given the same moves beforehand. The valence-band top and the gap of 6.13 eV are HSE06's by our DFT code for the crystal's own cell, whose atoms were relaxed likewise, but on a k-mesh and with its symmetry kept. That hardly changed the gap.", "The study in r²SCAN has these doubts. At a charge of −4, but for the move of the conduction-band bottom to HSE06's, electrons are bound hardly more deeply than in the perfect crystal, if at all, and may lie on the host. So that charge isn't counted. Whether a charge more negative than −2 is stable isn't known, since that turns on an energy that this method can't give. The hybrid started only from its structures, so a level beside a charge of −4 isn't settled here either.", "At each structure's end our DFT code searched for a lower electronic state, with the net spin free. The atoms were held in that search, so it can miss a state that is lower only once they have moved. For the states that count it found none more than 0.03 eV lower.", "With r²SCAN, VASP also relaxed the states that are stable or nearly so in a larger supercell, of 168 atoms whose images lie 13.4 Å apart, and corrected them likewise. That changed their energies by +0.04 eV at +4, −0.04 eV at +3, −0.07 eV at +2, −0.06 eV at +1, −0.06 eV at 0, −0.07 eV at −1, −0.04 eV at −2, 0.00 eV at −3 and −0.03 eV at −4. HSE06 wasn't run in that cell, and its energies at those charges are given the same changes. Any other charge takes the change of the nearest one that was repeated.", "As the Fermi level rises through the gap, the defect's charge seems to go from +2 to +1, then 0, then −2, then −4. (+2/+1) lies 0.97 eV above the valence-band top and 5.16 eV below the conduction-band bottom. (+1/0) lies 1.22 eV above the valence-band top and 4.91 eV below the conduction-band bottom. (0/−2) lies 4.90 eV above the valence-band top and 1.23 eV below the conduction-band bottom. It takes more than one electron at once (negative U), and there the charge −1 lies 0.33 eV higher. (−2/−4) isn't settled, and came out 5.99 eV above the valence-band top and 0.14 eV below the conduction-band bottom. It takes more than one electron at once (negative U), and there the charge −3 lies 0.34 eV higher.", "Counting from the valence-band top, the study from r²SCAN's energies, in the same gap, has (+4/+2) at 0.08 eV; (+2/+1) at 0.90 eV; (+1/0) at 1.36 eV; (0/−2) at 5.01 eV; (−2/−4) at 6.04 eV. Not all of that study's levels are settled.", "At a charge of 0, it has 3 Si at 2.15 to 2.21 Å, where N had 3 Si at 1.73 Å, and lies 0.8 Å off the site. At a charge of +1, with one unpaired electron and 51% of the atoms' spin on one As, it has 3 Si at 2.17 to 2.25 Å, where N had 3 Si at 1.73 Å, and lies 0.6 Å off the site. At a charge of +2, it has 1 N at 2.10 Å and 2 Si at 2.22 to 2.32 Å, where N had 3 Si at 1.73 Å (of which 1 Si is now 2.82 Å away), and lies 1.0 Å off the site, and one Si atom has moved 0.7 Å away from the defect's site. At a charge of −4, it has 3 Si at 2.34 to 2.46 Å and 3 N at 2.65 to 2.82 Å, where N had 3 Si at 1.73 Å and 2 N at 2.88 Å (of which 1 Si is now 2.90 Å away), and lies 2.0 Å off the site.", "At a charge of +4 it can rearrange, but the best such structure that was found misses being stable by 0.07 eV where it comes nearest: it has 3 N at 2.13 to 2.39 Å, where N had 3 Si at 1.73 Å (of which 3 Si are now 2.67 to 3.27 Å away), and lies 1.9 Å off the site, and one Si atom has moved 0.7 Å away from the defect's site.", "The defect's own relaxation in HSE06 gained 0.05 eV at +4, 0.03 eV at +3, 0.03 eV at +2, 0.02 eV at +1, 0.02 eV at 0, 0.02 eV at −1, 0.01 eV at −2, 0.01 eV at −3 and 0.01 eV at −4.", "The following capture's numbers are only for information, and aren't settled, since one of its two states isn't counted as stable. At a charge of −2 the defect can capture a hole from the valence-band top, which frees 4.56 eV. The atoms then move, by 2.2 amu^½ Å in mass-weighted distance, and give 1.58 eV to phonons, so the emission peaks at 2.99 eV. Of that relaxation, 0.17 eV is the correction for the cell's size, mostly for the ions' polarisation beyond it. The motion and its forces are only those within the cell. By the forces that set off that motion, the phonons' mean energy is 80 meV, and so the Huang–Rhys factor is 20. That makes the band 0.83 eV wide at half its height in the cold, and 0.87 eV at 300 K. The two states' parabolas cross 1.4 eV up, which is the classical barrier to capture without light. Any error in HSE06's gap passes into these energies. This capture is at the level (−1/−2), 4.56 eV above the valence-band top and 1.57 eV below the conduction-band bottom. That isn't among the levels above, since the state at a charge of −1 misses being stable by 0.33 eV where it comes nearest. In that state, with one unpaired electron and 45% of the atoms' spin on two Si, it has 3 Si at 2.16 to 2.26 Å, where N had 3 Si at 1.73 Å, and lies 0.7 Å off the site.", "That near the conduction-band bottom, and at so high a charge, (−2/−4) may not lie in the gap at all, given the error of the correction for the cell's size. The search stops at a charge of −4, though the defect may have room for more electrons. So a level may be missing where the Fermi level is high.", "HSE06 often makes so wide a gap too narrow, by a few tenths of an eV or, in the widest, by over 2 eV, so levels may lie further from one edge or both than is given, and one just inside the true gap may be missed.", "At a charge of −4 it has moved so far that it is really an interstitial beside a vacancy."], "on DD-RSH-CAM": ["Our DFT code then relaxed the perfect cell and nine of the defect's structures in DD-RSH-CAM, on the same lattice. The perfect cell's atoms moved by up to 0.02 Å, which gained 0.04 eV, and the defect's structures were given the same moves beforehand. The valence-band top and the gap of 7.26 eV are DD-RSH-CAM's by our DFT code for the crystal's own cell, whose atoms were relaxed likewise, but on a k-mesh and with its symmetry kept. That widened the gap by 0.02 eV. DD-RSH-CAM's share of exact exchange falls from 100% at short range to 25% at long range, which is the inverse of the crystal's electronic permittivity, and is half way between at 0.3 Å.", "The study in r²SCAN has these doubts. At a charge of −4, but for the move of the conduction-band bottom to HSE06's, electrons are bound hardly more deeply than in the perfect crystal, if at all, and may lie on the host. So that charge isn't counted. Whether a charge more negative than −2 is stable isn't known, since that turns on an energy that this method can't give. The hybrid started only from its structures, so a level beside a charge of −4 isn't settled here either.", "At each structure's end our DFT code searched for a lower electronic state, with the net spin free. The atoms were held in that search, so it can miss a state that is lower only once they have moved. For the states that count it found none more than 0.03 eV lower.", "With r²SCAN, VASP also relaxed the states that are stable or nearly so in a larger supercell, of 168 atoms whose images lie 13.4 Å apart, and corrected them likewise. That changed their energies by +0.04 eV at +4, −0.04 eV at +3, −0.07 eV at +2, −0.06 eV at +1, −0.06 eV at 0, −0.07 eV at −1, −0.04 eV at −2, 0.00 eV at −3 and −0.03 eV at −4. DD-RSH-CAM wasn't run in that cell, and its energies at those charges are given the same changes. Any other charge takes the change of the nearest one that was repeated.", "As the Fermi level rises through the gap, the defect's charge seems to go from +4 to +2, then +1, then 0, then −2, then −4. (+4/+2) lies 0.54 eV above the valence-band top and 6.72 eV below the conduction-band bottom. It takes more than one electron at once (negative U), and there the charge +3 lies 0.17 eV higher. (+2/+1) lies 1.58 eV above the valence-band top and 5.68 eV below the conduction-band bottom. (+1/0) lies 1.90 eV above the valence-band top and 5.36 eV below the conduction-band bottom. (0/−2) lies 5.60 eV above the valence-band top and 1.66 eV below the conduction-band bottom. It takes more than one electron at once (negative U), and there the charge −1 lies 0.32 eV higher. (−2/−4) isn't settled, and came out 6.90 eV above the valence-band top and 0.36 eV below the conduction-band bottom. It takes more than one electron at once (negative U), and there the charge −3 lies 0.46 eV higher.", "Counting from the valence-band top, the study from r²SCAN's energies, in HSE06's gap of 6.1 eV, has (+4/+2) at 0.08 eV; (+2/+1) at 0.90 eV; (+1/0) at 1.36 eV; (0/−2) at 5.01 eV; (−2/−4) at 6.04 eV. That puts (+4/+2) 6.05 eV, (+2/+1) 5.23 eV, (+1/0) 4.77 eV, (0/−2) 1.12 eV and (−2/−4) 0.09 eV below HSE06's conduction-band bottom. Not all of that study's levels are settled.", "At a charge of 0, it has 3 Si at 2.15 to 2.22 Å, where N had 3 Si at 1.73 Å, and lies 0.8 Å off the site. At a charge of +1, with one unpaired electron and 54% of the atoms' spin on one As, it has 3 Si at 2.17 to 2.25 Å, where N had 3 Si at 1.73 Å, and lies 0.6 Å off the site. At a charge of +2, it has 1 N at 2.08 Å and 2 Si at 2.22 to 2.31 Å, where N had 3 Si at 1.73 Å (of which 1 Si is now 2.85 Å away), and lies 1.0 Å off the site, and one Si atom has moved 0.7 Å away from the defect's site. At a charge of −2, it has 3 Si at 2.16 to 2.36 Å, where N had 3 Si at 1.73 Å, and lies 0.6 Å off the site, and one Si atom has moved 0.8 Å away from the defect's site.", "The defect's own relaxation in DD-RSH-CAM gained 0.12 eV at +4, 0.06 eV at +3, 0.06 eV at +2, 0.04 eV at +1, 0.04 eV at 0, 0.03 eV at −1, 0.02 eV at −2, 0.03 eV at −3 and 0.02 eV at −4.", "The following capture's numbers are only for information, and aren't settled, since one of its two states isn't counted as stable. At a charge of −2 the defect can capture a hole from the valence-band top, which frees 5.28 eV. The atoms then move, by 2.3 amu^½ Å in mass-weighted distance, and give 1.67 eV to phonons, so the emission peaks at 3.61 eV. Of that relaxation, 0.17 eV is the correction for the cell's size, mostly for the ions' polarisation beyond it. The motion and its forces are only those within the cell. By the forces that set off that motion, the phonons' mean energy is 82 meV, and so the Huang–Rhys factor is 20. That makes the band 0.87 eV wide at half its height in the cold, and 0.91 eV at 300 K. The two states' parabolas cross 2.0 eV up, which is the classical barrier to capture without light. Any error in DD-RSH-CAM's gap passes into these energies. This capture is at the level (−1/−2), 5.28 eV above the valence-band top and 1.98 eV below the conduction-band bottom. That isn't among the levels above, since the state at a charge of −1 misses being stable by 0.32 eV where it comes nearest. In that state, with one unpaired electron and 45% of the atoms' spin on two Si, it has 3 Si at 2.16 to 2.26 Å, where N had 3 Si at 1.73 Å, and lies 0.7 Å off the site.", "The search stops at a charge of −4, though the defect may have room for more electrons. So a level may be missing where the Fermi level is high.", "In the study in r²SCAN, the last hole at a charge of +4 is bound hardly more deeply, if at all, than one that traps itself in the perfect crystal, which gains perhaps 0.29 eV with its self-interaction avoided. So it may belong or pass to the host, and that charge may not be stable.", "No charge more positive than +4 was calculated, though it may reach one, so a level may be missing, and the formation energy too high."]}, "run_times": ["HSE06 single point, with a search for lower states, in our DFT code, 2 runs (84 atoms): 182 to 328 s each on 8 vCPUs (AMD EPYC).", "HSE06 relaxation, with a search for lower states, in our DFT code, 10 runs (84 atoms): 106 to 1,652 s each on 8 vCPUs (AMD EPYC, Intel Xeon).", "HSE06 band edges of the host in our DFT code (28 atoms): 16 s on 16 vCPUs (AMD EPYC).", "HSE06 relaxation of the host's own cell in our DFT code (28 atoms): 45 s on 8 vCPUs (AMD EPYC).", "HSE06 band edges of the host in our DFT code (28 atoms): 135 s on 8 vCPUs (Intel Xeon).", "DD-RSH-CAM single point, with a search for lower states, in our DFT code, 2 runs (84 atoms): 237 to 491 s each on 8 vCPUs (AMD EPYC).", "DD-RSH-CAM relaxation, with a search for lower states, in our DFT code, 10 runs (84 atoms): 117 to 1,907 s each on 8 vCPUs (AMD EPYC, Intel Xeon).", "DD-RSH-CAM band edges of the host in our DFT code (28 atoms): 34 s on 16 vCPUs (AMD EPYC).", "DD-RSH-CAM relaxation of the host's own cell in our DFT code (28 atoms): 90 s on 8 vCPUs (AMD EPYC).", "DD-RSH-CAM band edges of the host in our DFT code (28 atoms): 92 s on 8 vCPUs (AMD EPYC).", "HSE06 single point of a reference in our DFT code, 2 runs (2 atoms): 8 to 65 s each on 8 vCPUs (AMD EPYC).", "r²SCAN single point, with a search for lower states, in our DFT code, 7 runs (84 atoms): 33 to 164 s each on 8 vCPUs (AMD EPYC, Intel Xeon).", "r²SCAN single point of a reference in our DFT code, 2 runs (2 atoms): 3 to 7 s each on 8 vCPUs (AMD EPYC).", "G₀W₀ of the host in our DFT code (28 atoms): 11 s on 16 vCPUs (AMD EPYC).", "G₀W₀ of a doped supercell in our DFT code, 5 runs (84 atoms): 53 to 328 s each on 16 vCPUs (Intel Xeon)."]}